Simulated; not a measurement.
{"formula": "Zr7Zn", "space_group": "P4/mmm", "property": "relaxed structure and formation energy", "method": {"name": "r²SCAN", "program": "dft", "known_error": "On alloys and other crystals with few anions or none in our tests, it missed measured formation enthalpies by 0.05 eV per atom and volumes by 1.5% on average. Its competing phases and elements may have used any of our builds. Put on one zero, their energies agreed within 0.13 meV per atom in nine of ten, but about one magnetic run in fifty ended in another state."}, "notes": ["A learned potential took the relaxation's first steps, and DFT finished it. No distortion of lower symmetry was looked for, except any that an order of spins or orbitals brings, so the crystal may be unstable against one.", "The hull is built from a list of measured and predicted phases of these elements, in the same method. Most of those were relaxed by a learned potential and then loosely by DFT, which in a few left the potential's cell as it was.", "In our tests the cohesive energies of 22 transition metals missed by 0.4 eV per atom on average, and a compound carries its elements' errors in proportion.", "The states at the Fermi level are averaged over about 0.1 eV.", "A label such as Zr1 counts that element's sites, in the structure's order.", "The formation energy is relative to ω-Zr (lower in r²SCAN than its usual form) and hcp Zn.", "Our list of phases has no other structure of this formula, so none was compared."], "values": {"formation_energy_eV_per_atom": -0.012, "energy_above_hull_meV_per_atom": 68, "cohesive_energy_eV_per_atom": 5.18, "band_gap_eV": 0.0, "states_at_fermi_level_per_eV_per_atom": 1.1, "unenhanced_sommerfeld_coefficient_mJ_per_K2_per_mol_of_atoms": 2.6, "density_g_per_cm3": 6.65, "volume_Å3_per_atom": 21.98, "magnetic_order": "none", "dimensions_of_bonding": 3, "is_polar": false, "nearest_neighbours_Å": {"Zr–Zn": 3.1, "Zr–Zr": 3.1}, "neighbours": {"Zr1": "12 Zr (4 at 3.14 and 8 at 3.20 Å) [cuboctahedron]", "Zr2": "8 Zr at 3.10 Å and 4 Zn at 3.14 Å [cuboctahedron]", "Zr3": "12 Zr (4 at 3.14 and 8 at 3.20 Å) [cuboctahedron]", "Zr4": "10 Zr (2 at 3.10, 4 at 3.14 and 4 at 3.20 Å) and 2 Zn at 3.10 Å [cuboctahedron]", "Zn": "12 Zr (8 at 3.10 and 4 at 3.14 Å) [cuboctahedron]"}, "lowest_mixture_of_other_formulas": [{"formula": "Zr", "share_of_atoms": 0.75}, {"formula": "ZrZn", "space_group": "Pm-3m", "share_of_atoms": 0.25, "formation_energy_eV_per_atom": -0.322, "structure_is_from": "the Materials Project"}], "energy_above_that_mixture_meV_per_atom": 68}, "structure": {"cell": {"a": 4.437, "c": 8.933}, "sites": [["Zr", "1a", 0, 0, 0], ["Zr", "1b", 0, 0, 0.5], ["Zr", "1c", 0.5, 0.5, 0], ["Zr", "4i", 0, 0.5, 0.2583], ["Zn", "1d", 0.5, 0.5, 0.5]], "relaxed_in": "r²SCAN", "before_relaxation": {"source": "a calculated one from the Alexandria database", "space_group": "P4/mmm", "cell": {"a": 4.45, "c": 8.919}, "sites": [["Zr", "1a", 0, 0, 0], ["Zr", "1b", 0, 0, 0.5], ["Zr", "1c", 0.5, 0.5, 0], ["Zr", "4i", 0, 0.5, 0.2569], ["Zn", "1d", 0.5, 0.5, 0.5]]}}, "notes_on_the_results": {"notes": ["The relaxed crystal is itself among the listed phases, one from Alexandria.", "No lower state came from starting with parallel or opposed spins."]}, "run_times": {"relaxation_and_ground_state": ["The learned potential PET-MAD, first guess at the structure, which DFT may not use (8 atoms): 13 s on 4 vCPUs (AMD EPYC).", "r²SCAN single point, 15 runs: from 6 s (8 atoms, 196 k-points, light settings) to 29 s (16 atoms, 98 k-points, spin-polarised, light settings) on 4 vCPUs (AMD EPYC), summing to 3.4 min.", "r²SCAN single point, 2 runs (16 atoms, 96 k-points, spin-polarised, light settings): 11 to 27 s each on 16 vCPUs (AMD EPYC).", "r²SCAN relaxation (8 atoms, 216 k-points, 5 steps): 19 s on 4 vCPUs (AMD EPYC).", "r²SCAN single point with band energies (8 atoms, 294 k-points, bands at 126 k-points): 13 s on 4 vCPUs (AMD EPYC).", "Together these used 27 vCPU-minutes."]}}